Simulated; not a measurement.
{"what": "the O 1s, Zn 2p, In 3d and Ga 2p XPS lines at a defect", "defect": "a vacancy of O", "passivant": "H", "place": "6.4 Å into the amorphous InGaZnO₄ from interface 1, amorphous InGaZnO₄ under amorphous SiO₂", "stack": "amorphous SiO₂ on amorphous InGaZnO₄", "model": "The clean cell has 245 atoms and is 11.0 × 11.0 Å in the plane. It repeats 14 Å of amorphous InGaZnO₄ and 12 Å of amorphous SiO₂, with no vacuum. The periodic stack has 14 Å of amorphous InGaZnO₄ and 12 Å of amorphous SiO₂, with two abrupt interfaces and no hydrogen. Both glasses were melted and quenched together, with walls to keep their cations from mixing, on the learned potential NEP89, and then annealed on the learned potential PET-MAD, while a restraint kept the layers from polarising along the normal. This one was chosen from 8 that r²SCAN relaxed, by their energies, gaps, built-in fields and odd coordinations. r²SCAN aged it by keeping whichever of 644 local disturbances lowered it, and relaxed its atoms and its period at a fixed area. The disorder of so small a cell leaves a built-in field of about 0.6 V/nm in the amorphous SiO₂, in r²SCAN. It is one model of many possible local structures.", "method": "XPS binding energies by ΔSCF in VASP 6.6.1, with plane waves to 420 eV and PAW potentials, in the screened hybrid HSE06, the meta-GGA r²SCAN and the GGA PBEsol, each self-consistent. A binding energy is the total energy with one core electron taken from one atom, less the ground state's, with the atoms held. The valence electrons relax about the hole. The hole is spherical and has no spin, and the other core electrons are frozen, so there are no multiplets, spin–orbit splittings, satellites or widths. The structures were relaxed beforehand in our DFT code's HSE06. The runs have the one k-point (¼, ¼, ¼). The electron leaves the cell, and the hole's periodic images are removed by this study's own solution of Komsa and Pasquarello's model, with the layers' calculated optical permittivities. That leaves a lone hole at its nearest interface, with the thick layer on each side going on for ever, and with any layer of under 8.5 Å between them as it is. No layer has free carriers. The defect has the lowest form that a search found near its site, from starts that were built by rule or proposed by learned potentials. It's named as it was built, and its bonds show what it became. Only a few of the added and near atoms have a hole. Most near ones were picked for a bond to an added atom or for the largest change of their potential in our DFT code, so they aren't typical. Each charge has the spin that a search for lower electronic states found in our DFT code, and keeps it with the hole. Of the charges that stayed at the defect, those given are up to three that HSE06 has lowest as the Fermi level crosses the upper half of the gap of amorphous InGaZnO₄, with the one at its top, and the neutral one of a bare O vacancy. None under −4 was tried, and those over +4 only for some impurities and added protons. The defect's own images are removed by that model too, with static permittivities, and its cell is lined up with the clean stack at the far atoms. The PAW files are Ga_d, H, In_d, O, Si_GW and Zn. VASP's warning from BRMIX comes once, as a charged cell's run starts from neutral atoms' densities, and is harmless there. Where mixing didn't settle, a run went on by direct minimisation, and any error from FEXCP is that first try's.", "known_errors": "Against measurements, this study's HSE06 values (r²SCAN's at metals) were off on average by 0.32 eV (28.4%) in 55 shifts of atoms at interfaces or defects (with the right sign in 50 of the 51 of 0.3 eV or more), 0.33 eV (12.1%) in 16 shifts between layers (with the right sign in 16 of the 16 of 0.3 eV or more) and 0.42 eV (42% of a typical shift of 1 eV) in 38 lines counted from another element's or from a metal's Fermi level. Our marks are 25% with nine right signs in ten for each of the first two groups, and 0.5 eV for the third. By those, the first misses. Without GeO₂'s values, whose miss led us to change Ge's PAW file, the first group was 0.29 eV (26.6%) off, and the first misses. 49 more measured values have no calculated one. A measured peak's assignment to a bonding is itself often inferred, and some were measured on another shell, as Ga's and Ge's 3d. Of the shifts in the first two groups, O's 12 were 0.50 eV (32.1%) off; In's 2 were 0.20 eV (41%) off, too small; Ga's 6 were 0.39 eV (55%) off, too small. As a test of the frozen core, HSE06's shifts between gas molecules were set against all-electron ΔSCF in PySCF: O 1s was, on average over 15 shifts, 0.02 eV (1%) off; Zn 2p was, on average over 2 shifts, 0.07 eV (5%) too small; In 3d was, in one shift, within 0.01 eV (1%); Ga 2p was, on average over 2 shifts, 0.08 eV (5%) too large. In r²SCAN, a cell of twice the area moved six shifts in three clean stacks by up to 0.04 eV (4% of a shift of 1 eV), and a 4 × 4 mesh of k-points by up to 0.01. A shift between two layers includes this model's interface dipole. Its error can only be judged from the band offsets, which have the functional's own error too. In our DFT code's HSE06 its barrier for holes from amorphous InGaZnO₄ into amorphous SiO₂, as a mean over its interfaces, is 0.81 eV (51%) under one laboratory's measurement. Over this study's defects the size checks average 0.02, 0.03 and 0.07 eV at charges 0, ±1 and ±2 (about 9, 3 and 6% of the initial-state changes), though far-reaching forms have none. At ±3 and ±4, where few have one, the correction for the defect's images averages 0.4 eV (25%). No higher charge has one, so those are the least sure. ", "notes": ["With the defect in charge +3, the passivant has left the vacancy's neighbours, and bonds only to O225; the vacancy has moved or spread from the site that is named; O225 lies 2.4 Å from its own site in the clean stack; H246 lies 1.4 Å from the site of O231, on which it was put; O225 has moved onto the site of O231; 11 bonds beyond the defect's own atoms have formed or broken, so the changes include a rearrangement of the stack."], "conventions": "A shift is positive where the binding energy is higher, and counts from a layer's mean line in the clean stack: O 1s, Zn 2p, In 3d and Ga 2p from that of the amorphous InGaZnO₄. A mean line is that of the layer's regular inner atoms, with their mean initial state and the mean screening of up to three of them. A shift's initial-state part is that of the core's Kohn–Sham level in the ground state, and its final-state part is the rest, which comes from how the hole is screened. Each binding energy is calculated as a difference from the same line in a gas, and put on an absolute scale by the measured O 1s at 539.9 eV in H₂O (as given in Huang, J. Chem. Theory Comput., 20, 7990, 2024) and Zn 2p₃/₂ at 1029.1 eV in Zn (as given in J. Chem. Phys., 68, 696, 1978). A shift uses no measured value. The valence edge of amorphous InGaZnO₄ is its bulk's, at the layer's middle in the clean stack, in each functional's own bands, and a crystal's includes spin–orbit coupling. Its distance from this cell's last filled level is our DFT code's, with r²SCAN's for PBEsol. A measurement from the Fermi level is higher by that level's height over the edge. An IAO charge is an atom's charge in our DFT code's intrinsic atomic orbitals, in HSE06, without the hole. Atoms keep their numbers in the clean stack. A depth counts from the plane that divides two layers, which an interface's own atoms can lie on either side of. Interface 1 is amorphous InGaZnO₄ under amorphous SiO₂. Interface 2 is amorphous InGaZnO₄ over amorphous SiO₂. Added atoms follow the last. A change is an atom's binding energy with the defect, less its own in the clean stack. Places in Å count from the defect's centre, with z across the layers. In the model of the images the defect is three Gaussian charges of either sign, at that centre and 4 Å above and below it, which add up to its own and are fitted to the far atoms' levels.", "mean_lines_of_the_clean_stack": [{"line": "In 3d", "layer": "amorphous InGaZnO₄", "inner_atoms": 8, "of_which_a_hole_counts_in_the_mean": 3, "shift_eV": "the zero", "In 3d binding energy from the valence edge of amorphous InGaZnO₄, less that of gaseous InCl₃ from the vacuum, eV": {"HSE06": -11.27, "r²SCAN": -10.46, "PBEsol": -10.17}, "standard_deviation_of_their_initial_state_shifts_in_PBEsol_eV": 0.14, "slope_of_the_layer's_initial_state_shifts_along_z_in_PBEsol_eV_per_nm": -0.1, "part of the line that is screening by the other layers, in the continuum model, eV": 0.06}, {"line": "Ga 2p", "layer": "amorphous InGaZnO₄", "inner_atoms": 13, "of_which_a_hole_counts_in_the_mean": 3, "shift_eV": "the zero", "Ga 2p binding energy from the valence edge of amorphous InGaZnO₄, less that of gaseous GaCl₃ from the vacuum, eV": {"HSE06": -11.17, "r²SCAN": -10.38, "PBEsol": -10.08}, "standard_deviation_of_their_initial_state_shifts_in_PBEsol_eV": 0.16, "slope_of_the_layer's_initial_state_shifts_along_z_in_PBEsol_eV_per_nm": -0.1, "part of the line that is screening by the other layers, in the continuum model, eV": 0.05}, {"line": "Zn 2p", "layer": "amorphous InGaZnO₄", "inner_atoms": 12, "of_which_a_hole_counts_in_the_mean": 3, "shift_eV": "the zero", "Zn 2p₃/₂ binding energy from the valence edge of amorphous InGaZnO₄, eV": {"HSE06": 1019.2, "r²SCAN": 1019.91, "PBEsol": 1020.07}, "standard_deviation_of_their_initial_state_shifts_in_PBEsol_eV": 0.22, "slope_of_the_layer's_initial_state_shifts_along_z_in_PBEsol_eV_per_nm": -0.1, "part of the line that is screening by the other layers, in the continuum model, eV": 0.05}, {"line": "O 1s", "layer": "amorphous InGaZnO₄", "inner_atoms": 48, "of_which_a_hole_counts_in_the_mean": 3, "shift_eV": "the zero", "O 1s binding energy from the valence edge of amorphous InGaZnO₄, eV": {"HSE06": 527.8, "r²SCAN": 528.65, "PBEsol": 529.04}, "standard_deviation_of_their_initial_state_shifts_in_PBEsol_eV": 0.29, "slope_of_the_layer's_initial_state_shifts_along_z_in_PBEsol_eV_per_nm": -0.1, "part of the line that is screening by the other layers, in the continuum model, eV": 0.04}, {"line": "O 1s", "layer": "amorphous SiO₂", "inner_atoms": 37, "of_which_a_hole_counts_in_the_mean": 3, "shift_eV": {"HSE06": 1.6, "r²SCAN": 1.64, "PBEsol": 1.53}, "O 1s binding energy from the valence edge of amorphous InGaZnO₄, eV": {"HSE06": 529.41, "r²SCAN": 530.29, "PBEsol": 530.57}, "standard_deviation_of_their_initial_state_shifts_in_PBEsol_eV": 0.22, "slope_of_the_layer's_initial_state_shifts_along_z_in_PBEsol_eV_per_nm": 0.53, "part of the line that is screening by the other layers, in the continuum model, eV": -0.09}], "the_same_atoms_in_the_clean_stack": [{"atom": "O225", "place": "5.3 Å into the amorphous InGaZnO₄ from interface 2", "bonds_angstrom": {"Zn47": 1.974, "Zn45": 2.05, "In35": 2.135, "In27": 2.485}, "iao_charge": -1.12, "O 1s shift, eV": {"HSE06": -0.69, "r²SCAN": -0.65, "PBEsol": -0.61}, "parts_of_PBEsol's_shift_eV": {"initial_state": -0.41, "final_state": -0.2}}, {"atom": "Zn48", "place": "6.2 Å into the amorphous InGaZnO₄ from interface 1", "bonds_angstrom": {"O78": 1.917, "O125": 1.945, "O231": 1.994, "O214": 2.002}, "iao_charge": 1.51, "Zn 2p shift, eV": {"HSE06": -0.5, "r²SCAN": -0.48, "PBEsol": -0.44}, "parts_of_PBEsol's_shift_eV": {"initial_state": -0.32, "final_state": -0.12}}, {"atom": "In27", "place": "6.4 Å into the amorphous InGaZnO₄ from interface 2", "bonds_angstrom": {"O231": 2.069, "O89": 2.153, "O232": 2.247, "O192": 2.26, "O121": 2.269, "O221": 2.366, "O225": 2.485}, "iao_charge": 1.17, "In 3d shift, eV": {"HSE06": 0.03, "r²SCAN": 0.05, "PBEsol": 0.0}, "parts_of_PBEsol's_shift_eV": {"initial_state": 0.01, "final_state": -0.01}}, {"atom": "Ga16", "place": "5.9 Å into the amorphous InGaZnO₄ from interface 1", "bonds_angstrom": {"O62": 1.83, "O231": 1.838, "O128": 1.856, "O214": 1.875}, "iao_charge": 0.98, "Ga 2p shift, eV": {"HSE06": -0.3, "r²SCAN": -0.29, "PBEsol": -0.26}, "parts_of_PBEsol's_shift_eV": {"initial_state": -0.23, "final_state": -0.03}}], "with_the_defect": [{"charge": "+3", "net_spin_moment_mu_B": 0, "Fermi levels at which our DFT code's HSE06 has it lowest of the charges that stayed at the defect, in eV over the valence edge of amorphous InGaZnO₄ where that layer comes nearest, in a gap of 2.62 eV": [0.0, 2.62], "place": "6.3 Å into the amorphous InGaZnO₄ from interface 2", "new_bonds_angstrom": {"Ga16–O225": 1.9, "In29–O211": 2.17, "Zn45–O140": 2.15, "Zn48–O114": 2.07, "O225–H246": 1.01}, "broken_bonds_angstrom": {"In29–O119": 3.76, "In29–O122": 3.41, "In35–O225": 4.93, "Zn45–O225": 3.63, "Zn47–O225": 3.32, "Zn50–O114": 2.61, "Zn59–O117": 2.62}, "atoms_with_a_hole": [{"atom": "O225", "which": "bonded to the added H", "place": "6.8 Å into the amorphous InGaZnO₄ from interface 2", "bonds_angstrom": {"H246": 1.006, "Ga16": 1.9, "In27": 2.167}, "bond_angles_degrees": [95, 104, 153], "iao_charge": -0.78, "O 1s shift, eV": {"HSE06": 2.25, "r²SCAN": 2.18, "PBEsol": 1.93}, "parts_of_PBEsol's_shift_eV": {"initial_state": 1.31, "final_state": 0.62}, "change_eV": {"HSE06": 2.93, "r²SCAN": 2.83, "PBEsol": 2.54}, "parts_of_PBEsol's_change_eV": {"initial_state": 1.72, "final_state": 0.82}}, {"atom": "Zn48", "which": "2.4 Å from the defect's centre", "place": "6.1 Å into the amorphous InGaZnO₄ from interface 1", "bonds_angstrom": {"O214": 1.915, "O78": 1.924, "O125": 2.026, "O114": 2.072}, "iao_charge": 1.51, "Zn 2p shift, eV": {"HSE06": 0.81, "r²SCAN": 0.79, "PBEsol": 0.76}, "parts_of_PBEsol's_shift_eV": {"initial_state": 0.99, "final_state": -0.23}, "change_eV": {"HSE06": 1.31, "r²SCAN": 1.27, "PBEsol": 1.2}, "parts_of_PBEsol's_change_eV": {"initial_state": 1.3, "final_state": -0.1}}, {"atom": "In27", "which": "2.5 Å from the defect's centre", "place": "6.5 Å into the amorphous InGaZnO₄ from interface 2", "bonds_angstrom": {"O89": 2.109, "O192": 2.131, "O221": 2.157, "O225": 2.167, "O121": 2.223, "O232": 2.26}, "iao_charge": 1.2, "In 3d shift, eV": {"HSE06": 1.13, "r²SCAN": 1.08, "PBEsol": 1.0}, "parts_of_PBEsol's_shift_eV": {"initial_state": 1.01, "final_state": -0.01}, "change_eV": {"HSE06": 1.1, "r²SCAN": 1.03, "PBEsol": 0.99}, "parts_of_PBEsol's_change_eV": {"initial_state": 1.0, "final_state": -0.01}}, {"atom": "Ga16", "which": "2.4 Å from the defect's centre", "place": "6.0 Å into the amorphous InGaZnO₄ from interface 1", "bonds_angstrom": {"O128": 1.835, "O62": 1.837, "O214": 1.862, "O225": 1.9}, "iao_charge": 1.04, "Ga 2p shift, eV": {"HSE06": 0.86, "r²SCAN": 0.81, "PBEsol": 0.77}, "parts_of_PBEsol's_shift_eV": {"initial_state": 0.79, "final_state": -0.02}, "change_eV": {"HSE06": 1.16, "r²SCAN": 1.1, "PBEsol": 1.04}, "parts_of_PBEsol's_change_eV": {"initial_state": 1.02, "final_state": 0.02}}], "near_atoms_angstrom": {"H246": [0.0, 0.0, 0.0], "O225": [-0.85, 0.25, 0.48], "O125": [1.47, -0.26, -0.49], "Ga16": [-1.23, -1.29, 1.53], "Zn48": [1.82, -0.73, 1.45], "In27": [-0.62, 2.38, 0.19], "O232": [-0.29, 1.73, -1.95], "O214": [0.46, -1.99, 1.92], "In38": [1.24, -1.95, -1.63], "In33": [1.89, 1.5, -1.59], "Zn47": [-1.05, 0.25, -2.83], "O192": [1.47, 2.76, 0.05], "O68": [-0.16, -3.09, -0.51], "O98": [-0.57, -1.56, -2.75], "O62": [-2.55, -2.25, 0.71], "O78": [2.66, 0.85, 2.17], "Zn60": [-1.89, -2.66, -1.49]}, "PBEsol's initial-state changes of the near atoms' lines, with no hole, eV": {"O225 1s": 1.72, "O125 1s": 1.08, "Ga16 2p": 1.02, "Zn48 2p": 1.3, "In27 3d": 1.0, "O232 1s": 1.14, "O214 1s": 1.06, "In38 3d": 0.79, "In33 3d": 0.99, "Zn47 2p": 1.76, "O192 1s": 0.97, "O68 1s": 0.68, "O98 1s": 0.9, "O62 1s": 0.69, "O78 1s": 0.81, "Zn60 2p": 0.66}}], "agreement_of_the_functionals_on_the_changes": {"margin": 0.1, "all methods": {"on_each_atom's_sign": {"agree": 4, "disagree": 0}, "on_each_pair's_order": {"agree": 5, "disagree": 0, "too_close_to_tell": 1}}, "r²SCAN against HSE06": {"on_each_atom's_sign": {"agree": 4, "disagree": 0}, "on_each_pair's_order": {"agree": 5, "disagree": 0, "too_close_to_tell": 1}, "mean_difference": -0.0675, "mean_absolute_difference_as_percent_of_the_mean_size": 4.2, "mean_absolute_difference_in_changes_between_atoms_as_percent_of_their_mean_size": 3.4}, "PBEsol against HSE06": {"on_each_atom's_sign": {"agree": 4, "disagree": 0}, "on_each_pair's_order": {"agree": 5, "disagree": 0, "too_close_to_tell": 1}, "mean_difference": -0.183, "mean_absolute_difference_as_percent_of_the_mean_size": 11.2, "mean_absolute_difference_in_changes_between_atoms_as_percent_of_their_mean_size": 15.1}}, "median minutes for one hole on 32 CPUs, with each functional starting from the last one's orbitals": {"PBEsol": 8.6, "r²SCAN": 7.2, "HSE06": 64.6}, "run_times": ["single points of the ground state in VASP, in PBEsol, then r²SCAN, then HSE06, 2 runs (245 atoms): 4,713 to 6,080 s each on 32 vCPUs (AMD EPYC, Intel Xeon).", "single points with a core hole in VASP, in PBEsol, then r²SCAN, then HSE06, 22 runs (245 atoms): 2,854 to 8,975 s each on 32 vCPUs (AMD EPYC, Intel Xeon)."]}